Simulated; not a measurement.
{"formula": "KAgHfTe2Se", "space_group": "P2_1/m", "property": "point defect", "of": {"defect": "K vacancy"}, "method": {"name": "HSE06 supercell at one k-point, with the atoms held where r²SCAN+rVV10 left them after a search in PBEsol, and corrected for its size", "program": "VASP 6.6.1, with our DFT code for the band gap and the permittivities, and pydefect 0.10.1 for the correction"}, "notes": ["Charges from +1 to −1 were calculated, in a supercell of 48 atoms whose images lie 10.9 Å apart. There, at one mean-value k-point, away from Γ, VASP relaxed five defect structures with PBEsol, and then, with r²SCAN+rVV10, the best at each charge that the defect held. A relaxation stops, often at its first step in the second functional, once it is predicted to gain under 4 meV more in the first or 8 meV in the second, and that gain is counted. One that runs out of steps may have up to 50 meV left. The size correction (after Kumagai and Oba) uses a static permittivity of 9 to 25 by axis, from our DFT code's perturbation theory with r²SCAN. That functional gives this crystal a direct gap of only 0.35 eV, so the permittivity is a rough one, from a coarse k-mesh that avoids the points of high symmetry.", "A shallow level's depth isn't the hybrid's own, since the model takes its mass and permittivity from the study in r²SCAN.", "The remaining notes are on the crystal's structure and ground state.", "r²SCAN+rVV10 puts Cu's and Ag's filled d levels too high, so such a compound's gap is typically 0.6 to 1.1 eV too narrow, and can close."], "values": {"host_band_gap_eV": 0.62, "stable_charges": [0, -1], "transition_levels": [{"charges": "0/-1", "above_valence_band_eV": 0.03, "below_conduction_band_eV": 0.59, "kind": "shallow acceptor"}]}, "structure": {"cell": {"a": 8.557, "b": 4.096, "c": 10.297, "beta": 109.94}, "sites": [["K", "2e", 0.2404, 0.25, 0.2254], ["Ag", "2e", 0.4261, 0.25, 0.8989], ["Hf", "2e", 0.8219, 0.25, 0.3454], ["Te", "2e", 0.4067, 0.25, 0.6268], ["Te", "2e", 0.7803, 0.25, 0.0597], ["Se", "2e", 0.9594, 0.25, 0.627]], "relaxed_in": "r²SCAN+rVV10", "starting_structure": "a calculated one from the Open Quantum Materials Database"}, "ground_state": {"method": "r²SCAN+rVV10", "program": "our DFT code", "energy_above_hull_meV_per_atom": 0, "magnetic_order": "none"}, "notes_on_the_results": {"notes": ["VASP then ran HSE06 on two of the defect's structures and on the perfect cell, with the atoms held. Those are the states that were stable in r²SCAN or might become so, and the hybrid hasn't tested any other charge. The valence-band top is the perfect cell's highest level, moved by r²SCAN's step from its k-point to the true top, and the gap of 0.6 eV is HSE06's by our DFT code. These values leave out spin–orbit coupling, which narrows the ground state's gap by 0.04 eV.", "As the Fermi level rises through the gap, the defect's charge goes from 0 to −1. (0/−1) is shallow: no deeper state of its hole was found, and a hydrogen-like model with a calculated band mass of 0.44 free-electron masses binds it by roughly 0.028 eV. No positive state was found to be stable in the gap.", "Counting from the valence-band top, the study from r²SCAN+rVV10's energies, in the same gap, has (0/−1) shallow, about 0.028 eV from the valence-band top by a hydrogen-like model.", "At a charge of −1, its 2 nearest Se (at first 3.35 Å away) move by under 0.05 Å on average, its 6 nearest Te (at first 3.53 to 3.89 Å away) move by under 0.05 Å on average, and its 2 nearest Ag (at first 4.06 Å away) move by under 0.05 Å on average."], "on_the_method": {"known_error": "This sort of defect wasn't checked systematically, but donors' levels deeper than 0.1 eV were 0.3 eV from measured ones on average, and anion vacancies' 0.5 eV."}}, "run_times": {"this_property": ["Our DFT code, r²SCAN single point, 2 runs (12 atoms): 18 s (32 k-points) and 43 s (120 k-points) on 4 vCPUs (Intel Xeon).", "Our DFT code, r²SCAN single point with band energies, 2 runs (12 atoms, 72 k-points): 15 s (bands at 120 k-points) and 21 s (bands at 37 k-points) on 16 vCPUs.", "Our DFT code, r²SCAN single point with band energies (12 atoms, 70 k-points, bands at 4 k-points): 27 s on 4 vCPUs (Intel Xeon).", "Our DFT code, HSE06 single point with band energies, 2 runs (12 atoms, 48 k-points): 6.0 min (bands at 3 k-points) and 6.5 min (bands at 5 k-points) on 16 vCPUs (Intel Xeon).", "Our DFT code, HSE06 single point (12 atoms, 48 k-points): 2.9 min on 16 vCPUs (Intel Xeon).", "Our DFT code, r²SCAN DFPT permittivity and Born charges with their ground state (12 atoms, 30 k-points): 5.8 min on 16 vCPUs (Intel Xeon).", "Our DFT code, r²SCAN DFPT Γ-point phonons with their ground state (12 atoms, 30 k-points): 23 min on 16 vCPUs (Intel Xeon).", "pydefect, finite-size charge corrections, 6 runs: 2 to 3 s each on 4 vCPUs, summing to 15 s.", "Its runs, timed or not, include those on the perfect crystal, and the semilocal search for the defect's structures."]}}